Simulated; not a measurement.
{"material": "amorphous Ta₀.₈B₀.₂O₂.₃ on GaN", "family": "amorphous insulators on GaN and silicon carbide", "design": {"channel": "GaN", "host": "Ta", "guest": "B", "share": 0.2, "nitrogen": 0}, "what": "one cell of amorphous Ta₀.₈B₀.₂O₂.₃", "formula": "Ta24B6O69", "method": "Quenched from the melt with the learned potential PET-MAD, which also gave the vibrations, and relaxed with its cell in r²SCAN (our DFT code). The gap with vibrations is from one snapshot, so its difference from the gap at rest is noisy. A gap is at Γ. It passes over one filled level for every 20 anions, and up to as many empty ones that are spread over fewer than ten atoms. The optical permittivity is from r²SCAN in VASP.", "check_against_measurements": {"summary": "Barriers for holes were compared with 18 photoemission values from three groups, mostly of simple oxides on GaN. A change of insulator within one group's values was 0.63 eV off, against 1.03 eV for predicting no change, but among the metal oxides alone it was hardly better than predicting no change. Barriers for electrons failed the same check (1.6 eV off, no better than no change), and oxynitrides, the interface's own dipole and the other properties are unchecked.", "properties": {"barrier for holes": {"bar": "missed, with an error in a change of 0.63 eV, where 0.5 was allowed and predicting no change gives 1.03", "least_change_taken_as_resolved": "0.65 eV"}}, "failed": {"barrier for electrons": "an error in a change of 1.63 eV, against a bar of 0.50 and 1.60 for predicting no change"}}, "known_limit": "Against 12 measured cases on GaN and SiC, ten of this method's conduction edges were within about 0.8 eV, as often high as low. MgO's was about 3 eV too low, and that of an oxide of Al and Ti 1.5 eV too high. So a change in the barrier for electrons between insulators was no better than predicting none.", "caveats": ["By our own rule, a cell is partly crystallised if its cations' strongest Bragg peak is over half a perfect crystal's. Glassy ones have 0.15 to 0.4 of it, and some lie between.", "The hybrid's gaps of these glasses can miss those of real films by about 2 eV either way. Silica's is 9.9 eV against a measured 8.9 (Afanas'ev and Stesmans, 2000), and MgO's barriers on GaN are 2.3 eV for holes and 0.1 for electrons, against a measured 1.2 and 2.8 (Supardan and colleagues, 2019)."], "quench_ps": 14.4, "partly_crystallised": false, "density_g_cm3": 5.947, "optical_permittivity_zz": 3.549, "gap_ev": {"r2scan": 4.009, "hse06": 5.133, "dielectric_dependent_pbe0": 6.211, "dielectric_dependent_pbe0_with_vibrations": 5.986}, "cations": {"B": {"anions_around": 3.0, "median_bond_angstrom": 1.366}, "Ta": {"anions_around": 5.667, "median_bond_angstrom": 1.955}}, "largest_force_left_ev_angstrom": 0.039, "structure_from_learned_potential": {"lattice_angstrom": [[11.598, 0.0, 0.0], [0.0, 11.598, 0.0], [0.0, 0.0, 11.598]], "sites_fractional": [["O", 0.3805, 0.9929, 0.0806], ["O", 0.872, 0.7793, 0.9723], ["O", 0.1887, 0.1637, 0.7361], ["B", 0.2829, 0.1047, 0.7728], ["B", 0.1926, 0.3605, 0.235], ["O", 0.1313, 0.9275, 0.2911], ["Ta", 0.0145, 0.8627, 0.9179], ["Ta", 0.683, 0.8034, 0.9599], ["O", 0.2578, 0.4268, 0.8613], ["O", 0.1552, 0.373, 0.6282], ["Ta", 0.9009, 0.0805, 0.7115], ["O", 0.6006, 0.1639, 0.6937], ["O", 0.1996, 0.0523, 0.5129], ["Ta", 0.202, 0.9125, 0.441], ["O", 0.8968, 0.2293, 0.78], ["O", 0.8388, 0.5839, 0.167], ["O", 0.5388, 0.7532, 0.434], ["O", 0.8729, 0.527, 0.9219], ["O", 0.4235, 0.365, 0.7112], ["O", 0.5255, 0.0086, 0.8591], ["Ta", 0.395, 0.923, 0.9215], ["Ta", 0.1525, 0.2071, 0.5763], ["O", 0.528, 0.2624, 0.4862], ["O", 0.6766, 0.6438, 0.0102], ["O", 0.5085, 0.6441, 0.1988], ["O", 0.7725, 0.7486, 0.5441], ["O", 0.5168, 0.3485, 0.275], ["O", 0.6524, 0.5066, 0.299], ["Ta", 0.9325, 0.6181, 0.038], ["O", 0.2893, 0.0443, 0.8721], ["Ta", 0.8052, 0.0913, 0.0175], ["O", 0.2924, 0.7587, 0.2037], ["B", 0.599, 0.4223, 0.2392], ["O", 0.5692, 0.9188, 0.625], ["B", 0.2822, 0.5606, 0.4618], ["Ta", 0.6456, 0.8424, 0.5072], ["Ta", 0.4324, 0.0018, 0.2301], ["O", 0.003, 0.1354, 0.5992], ["O", 0.3698, 0.1405, 0.3065], ["Ta", 0.4259, 0.7355, 0.2988], ["O", 0.3547, 0.6199, 0.7506], ["O", 0.0963, 0.2533, 0.4286], ["Ta", 0.4641, 0.2318, 0.6348], ["Ta", 0.7067, 0.952, 0.228], ["Ta", 0.1969, 0.7365, 0.0736], ["Ta", 0.9043, 0.3851, 0.8286], ["O", 0.3388, 0.4969, 0.5429], ["O", 0.3663, 0.8524, 0.7704], ["O", 0.6318, 0.4258, 0.1191], ["O", 0.6376, 0.1871, 0.0009], ["O", 0.8468, 0.2622, 0.02], ["O", 0.2575, 0.8035, 0.562], ["O", 0.0377, 0.5036, 0.0765], ["O", 0.7668, 0.0653, 0.8482], ["O", 0.0817, 0.3751, 0.2697], ["O", 0.5775, 0.0697, 0.23], ["Ta", 0.6786, 0.6234, 0.1753], ["B", 0.0522, 0.3505, 0.3816], ["O", 0.1649, 0.5629, 0.4586], ["O", 0.3056, 0.7895, 0.9696], ["Ta", 0.2531, 0.7527, 0.7148], ["O", 0.3458, 0.6256, 0.3865], ["O", 0.7785, 0.0131, 0.6328], ["O", 0.0651, 0.6949, 0.958], ["O", 0.6873, 0.9463, 0.3952], ["O", 0.3204, 0.2435, 0.5233], ["O", 0.7258, 0.3767, 0.8529], ["O", 0.3786, 0.1093, 0.7004], ["O", 0.6945, 0.8471, 0.8093], ["O", 0.9429, 0.453, 0.6927], ["O", 0.7849, 0.0926, 0.179], ["O", 0.9353, 0.0057, 0.9961], ["O", 0.8907, 0.7173, 0.3791], ["O", 0.7092, 0.9439, 0.0495], ["O", 0.9769, 0.9636, 0.7862], ["O", 0.1271, 0.8143, 0.7915], ["O", 0.9875, 0.4215, 0.4492], ["Ta", 0.9955, 0.8259, 0.3027], ["Ta", 0.4038, 0.2785, 0.3744], ["O", 0.2166, 0.3401, 0.1194], ["O", 0.044, 0.728, 0.1794], ["O", 0.1574, 0.5904, 0.6829], ["O", 0.5267, 0.8671, 0.2332], ["Ta", 0.2924, 0.4774, 0.7065], ["O", 0.0459, 0.3702, 0.9041], ["Ta", 0.7002, 0.3275, 0.0011], ["Ta", 0.6409, 0.0116, 0.7485], ["O", 0.9431, 0.6399, 0.5598], ["B", 0.8703, 0.7023, 0.4923], ["O", 0.7124, 0.776, 0.2043], ["O", 0.8741, 0.9196, 0.2607], ["O", 0.5264, 0.8236, 0.9755], ["O", 0.2817, 0.3696, 0.3121], ["Ta", 0.0471, 0.5172, 0.5707], ["O", 0.3553, 0.9051, 0.3586], ["O", 0.2394, 0.5783, 0.0461], ["O", 0.0575, 0.8351, 0.4616], ["Ta", 0.1682, 0.4378, 0.9992], ["O", 0.1221, 0.8907, 0.0293]]}, "structure_after_r2scan": {"lattice_angstrom": [[11.578, -0.221, -0.099], [-0.221, 11.537, -0.192], [-0.099, -0.192, 11.53]], "sites_fractional": [["O", 0.3827, 0.9962, 0.0886], ["O", 0.8671, 0.7747, 0.97], ["O", 0.1876, 0.1649, 0.7418], ["B", 0.2824, 0.1112, 0.782], ["B", 0.1928, 0.3547, 0.2334], ["O", 0.1395, 0.9201, 0.2919], ["Ta", 0.0097, 0.8605, 0.9185], ["Ta", 0.6743, 0.8005, 0.965], ["O", 0.256, 0.4295, 0.861], ["O", 0.1544, 0.3707, 0.6282], ["Ta", 0.8985, 0.0686, 0.705], ["O", 0.603, 0.1618, 0.6929], ["O", 0.209, 0.049, 0.5198], ["Ta", 0.2064, 0.9082, 0.4457], ["O", 0.8982, 0.2262, 0.7618], ["O", 0.8321, 0.5934, 0.1645], ["O", 0.5565, 0.7612, 0.4343], ["O", 0.8626, 0.5154, 0.9268], ["O", 0.4319, 0.3767, 0.7198], ["O", 0.523, 0.0149, 0.8643], ["Ta", 0.3908, 0.9283, 0.9262], ["Ta", 0.154, 0.2021, 0.5802], ["O", 0.5307, 0.278, 0.4958], ["O", 0.6575, 0.6347, 1.0], ["O", 0.507, 0.6443, 0.2048], ["O", 0.7812, 0.7485, 0.5517], ["O", 0.518, 0.3485, 0.2771], ["O", 0.6547, 0.5126, 0.2952], ["Ta", 0.9321, 0.6155, 0.039], ["O", 0.287, 0.0487, 0.8795], ["Ta", 0.8092, 0.0954, 0.0159], ["O", 0.3006, 0.7607, 0.2038], ["B", 0.5998, 0.4228, 0.2379], ["O", 0.5639, 0.918, 0.6237], ["B", 0.2834, 0.5586, 0.4633], ["Ta", 0.666, 0.8548, 0.515], ["Ta", 0.4393, 0.0042, 0.2387], ["O", 0.006, 0.1189, 0.5952], ["O", 0.3772, 0.1408, 0.3182], ["Ta", 0.4329, 0.7392, 0.309], ["O", 0.3536, 0.6247, 0.754], ["O", 0.1001, 0.2399, 0.4283], ["Ta", 0.4691, 0.2404, 0.6434], ["Ta", 0.7112, 0.9578, 0.2242], ["Ta", 0.1954, 0.742, 0.0786], ["Ta", 0.8984, 0.381, 0.8191], ["O", 0.3406, 0.494, 0.5416], ["O", 0.3639, 0.8587, 0.7711], ["O", 0.6294, 0.4243, 0.1163], ["O", 0.6413, 0.1857, 0.9989], ["O", 0.8495, 0.2689, 0.0127], ["O", 0.2517, 0.7974, 0.5638], ["O", 0.0338, 0.5013, 0.0781], ["O", 0.7714, 0.0671, 0.8409], ["O", 0.0816, 0.3582, 0.2683], ["O", 0.5855, 0.0754, 0.2354], ["Ta", 0.6709, 0.6226, 0.1643], ["B", 0.0542, 0.3336, 0.3805], ["O", 0.1658, 0.5552, 0.4565], ["O", 0.2964, 0.794, 0.9671], ["Ta", 0.2483, 0.7517, 0.718], ["O", 0.3469, 0.6309, 0.3935], ["O", 0.7733, 0.992, 0.6243], ["O", 0.0608, 0.6935, 0.9569], ["O", 0.7032, 0.9474, 0.3921], ["O", 0.3243, 0.2449, 0.5328], ["O", 0.721, 0.3624, 0.8402], ["O", 0.3803, 0.123, 0.7156], ["O", 0.6842, 0.8495, 0.8157], ["O", 0.9374, 0.4568, 0.6881], ["O", 0.7936, 0.0997, 0.179], ["O", 0.9353, 0.0082, 0.9933], ["O", 0.8809, 0.724, 0.3746], ["O", 0.7065, 0.9542, 0.0435], ["O", 0.9734, 0.9583, 0.7839], ["O", 0.1222, 0.8123, 0.7923], ["O", 0.9876, 0.4037, 0.4474], ["Ta", 0.9928, 0.8277, 0.3009], ["Ta", 0.406, 0.2858, 0.3826], ["O", 0.2155, 0.3434, 0.1161], ["O", 0.042, 0.7242, 0.1795], ["O", 0.1576, 0.5871, 0.6818], ["O", 0.5325, 0.8709, 0.2381], ["Ta", 0.2948, 0.4773, 0.7081], ["O", 0.0409, 0.3733, 0.8964], ["Ta", 0.7019, 0.3292, 0.9941], ["Ta", 0.6332, 0.0102, 0.7521], ["O", 0.9458, 0.6329, 0.543], ["B", 0.87, 0.7019, 0.489], ["O", 0.7065, 0.7841, 0.1689], ["O", 0.8781, 0.9208, 0.2501], ["O", 0.5196, 0.8273, 0.9776], ["O", 0.2826, 0.3657, 0.3125], ["Ta", 0.0447, 0.5117, 0.566], ["O", 0.3637, 0.9052, 0.3681], ["O", 0.2346, 0.584, 0.0457], ["O", 0.0526, 0.8428, 0.4627], ["Ta", 0.1644, 0.4391, 0.9982], ["O", 0.1164, 0.8921, 0.0351]]}, "run_times": ["r²SCAN and HSE06 on the channel's crystal in our DFT code (4 atoms): 11 s on 16 vCPUs (Intel Xeon).", "melt, quench and vibrations of the glass with PET-MAD, 6 runs (99 atoms): 1,955 to 2,280 s each on 4 vCPUs (AMD EPYC).", "r²SCAN relaxation of the glass in our DFT code, 6 runs (99 atoms): 195 to 463 s each on 16 vCPUs (AMD EPYC).", "levels of the glass in our DFT code, once with HSE06 and twice with dielectric-dependent PBE0, 6 runs (99 atoms): 195 to 840 s each on 16 vCPUs (AMD EPYC, Intel Xeon).", "melt and quench of the insulator on the channel with PET-MAD, 10 runs (276 atoms): 813 to 1,658 s each on 16 vCPUs (AMD EPYC, Intel Xeon).", "r²SCAN relaxation of the stack in our DFT code, 10 runs (366 atoms): 414 to 846 s each on 16 vCPUs (Intel Xeon)."]}